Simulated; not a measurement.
{"title": "Selective deposition: the packing of a layer of thiophene on bare W(110)", "series": [{"series": "Selective deposition: a layer of thiophene on each surface", "what_changes": "the surface"}, {"series": "Selective deposition: a layer of each inhibitor on bare W(110)", "what_changes": "the inhibitor"}], "layer": "a layer of C₄H₄S from thiophene, held by S–W and C–W bonds", "equation": "thiophene → C₄H₄S*", "notation": "A star marks what is bound to the surface.", "method": {"slab": "The slab was cut from the bulk crystal, with 4 atomic layers. The lowest 2 are held at the bulk's places. Its pattern was then repeated in a wider cell. For this record DFT relaxed all but the 42 held atoms of the slab's 84 (W₈₄), in a periodic cell of 12.94 by 12.94 Å at 118° (1.48 nm²) that is 25 Å high.", "dft": "Plane-wave PAW DFT, with a cutoff of 510 eV (around which the plane waves fade out), a 2×2 mesh of k-points shifted from Γ by 0.5 and 0.5 of a step, Gaussian smearing of 0.2 eV and a dipole correction. Each gas is one molecule in a box, at the same cutoff. Structures were converged on r²SCAN+rVV10's own forces, nearly always to 0.04 eV/Å, and to 0.1 unless a doubt says otherwise, by our optimiser, in which a learned potential only chooses the next point. Each energy is then a single point with a search for lower electronic states, magnetic ones included. The values in optB88-vdW, rev-vdW-DF2 and RPBE are such single points on r²SCAN+rVV10's structures, and not those methods' own minima or saddles. RPBE has no dispersion term, so can put a state that dispersion binds, as it does a large adsorbed molecule, far too high.", "form": "Its form is the product of a first reaction on the clean face: scission of its C–S bond. Our rule on r²SCAN+rVV10's rates picked it as the likeliest to last, of the forms that were calculated.", "search": "Molecules were added one at a time, from 501 starts in all, which the potential PET-MAD (PET-MAD-S 1.6, learned from r²SCAN without spin), with D3(BJ) added, relaxed and ranked. The molecules could change their sites, and evenly spaced starts were tried too. The best were also annealed from 450 K with a second learned potential. At each listed coverage DFT took a few steps from the best few of each search, and relaxed the lowest. A lower packing may exist."}, "known_errors": ["This method's transition states missed our check against measurements: r²SCAN+rVV10 put 18 of 19, mostly of small molecules on silicon and metals, lower against the gas than experiments do, and was off by 0.38 eV on average (76% of their mean size, or 3.7 decades in a rate at 250 °C), and rev-vdW-DF2 by 0.30 eV (59%). A second check judged r²SCAN+rVV10's mean errors by pass marks that we fixed beforehand. Its measurements are mostly of small molecules, and its desorptions mostly of weakly bound ones, near 200 K. The 55 free-energy barriers to desorption from metals were 22% off, mostly too high, which passes, but is no better than guessing one value for all (rev-vdW-DF2 was 30% off, mostly too low, and misses). Without Au and Ag r²SCAN+rVV10's error is 32%, which would miss. The 31 on bare oxides and graphite were 18% off, which passes (rev-vdW-DF2 was 29% off, and misses). The 20 prefactors of desorption were 1.5 decades off, mostly too high, which only just passes, but is no better than guessing one value for all. The 16 free-energy barriers to a first reaction on metals were 26% off, mostly too low, which misses (rev-vdW-DF2 was 26% off, mostly too low, and misses). The 14 free-energy barriers to a layer's decomposition on metals were 51% off, mostly too high, which misses, and is no better than guessing one value for all (rev-vdW-DF2 was 50% off, and misses). The worst was four times too high, in a perfect layer that left its fragments no free site, and 3 more layers gave no value. The 10 chances that a precursor reacts at a collision were 4.2 decades off, too high in 8, which misses, and is no better than guessing one value for all (rev-vdW-DF2 was 4.0 decades off, too high in 8, and misses). About half of those references are our estimates from the dose that saturates a face, whereas the calculation is for its best site. The 12 chances that H₂ or CH₄ reacts at a collision with a metal were 1.6 decades off, too high in 12, which passes (rev-vdW-DF2 was 1.0 decades off, too high in 10, and passes). The 43 full layers' densities were 27% off, which misses. On metals the outcome was right for 42 of 43 molecules that react on heating, and 18 of 27 that leave whole, which misses. Another 5 of its slowest cases hadn't ended. No rate was checked for a precursor of Mo, Ru or Hf, on a native oxide, or for any precursor on a layer.", "Of 30 random early layers that were searched again, twice as hard and from another seed, 28 (nine on conductors) were compared in r²SCAN+rVV10, as the other two had since been given another form. The full layer's count changed in 10 (36%), by one molecule in seven and by two in three, so its density is rough. At the same coverage the mean energy of adding moved by 0.05 eV on average (4% of its mean size), either way. The first molecule's moved by over 0.1 eV in five, and by 0.69 eV (32%) at most.", "Every molecule takes one form, that of the first on the clean face, and counts only if it lies about as close to the face as that. Later reactions, such as further bonds to the face or cross-links, are left out, as are the barriers to adding each molecule. The cell holds a whole number of molecules, so the density comes in steps of 0.67 per nm². A real layer has disorder and gaps that so small a cell can't show.", "Energies are electronic ones, extrapolated to no smearing, with no zero-point, thermal or entropy terms and no spin–orbit coupling. They hold for this slab and coverage, and the slab's size wasn't varied for this case.", "These are calculated steps on ideal slabs, and no forecast of whether or where a film grows, even where the methods agree. A rule that we built on such steps called 22 of 50 published cases of selective deposition rightly (44%), where always saying “no selectivity” gets 25."], "coverages": {"about": "An energy of adding is the equation's, for each molecule that was added since the row before, and is negative where that is favourable. Heights are those of each molecule's top atom above the clean face's four highest heavy atoms. The hidden share and the widest opening (a circle's diameter) are of the molecules' van der Waals spheres, seen from straight above. The spacing is the mean distance to the nearest molecule's foot. Charges are Bader's, for each molecule's largest fragment. All but the energies are r²SCAN+rVV10's.", "in_order": [{"molecules": 0, "per_nm2": 0.0, "dipole_e_Å": 0.07, "work_function_eV": 4.96}, {"molecules": 1, "per_nm2": 0.7, "energy_of_adding_eV": {"r²SCAN+rVV10": -4.52, "rev-vdW-DF2": -4.1, "optB88-vdW": -3.91, "RPBE": -2.6}, "bonds_to_the_face": {"C–W": {"for_each_molecule": 6.0, "mean_Å": 2.28}, "S–W": {"for_each_molecule": 3.0, "mean_Å": 2.62}}, "heights_Å": [3.0], "spacing_Å": 12.9, "hidden_share": 0.22, "widest_opening_Å": 8.6, "charge_e": -1.66, "dipole_e_Å": 0.46, "work_function_eV": 4.47}, {"molecules": 2, "per_nm2": 1.3, "bonds_to_the_face": {"C–W": {"for_each_molecule": 8.0, "mean_Å": 2.37}, "S–W": {"for_each_molecule": 3.0, "mean_Å": 2.5}}, "heights_Å": [2.9, 2.9], "spacing_Å": 6.4, "hidden_share": 0.45, "widest_opening_Å": 6.9, "charge_e": -1.89, "dipole_e_Å": 0.77, "work_function_eV": 4.11}, {"molecules": 3, "per_nm2": 2.0, "bonds_to_the_face": {"C–W": {"for_each_molecule": 8.0, "mean_Å": 2.36}, "S–W": {"for_each_molecule": 3.0, "mean_Å": 2.5}}, "heights_Å": [2.9, 2.9, 3.0], "spacing_Å": 6.4, "hidden_share": 0.67, "widest_opening_Å": 3.8, "charge_e": -1.92, "dipole_e_Å": 1.03, "work_function_eV": 3.79}, {"molecules": 4, "per_nm2": 2.7, "is": "the full layer", "bonds_to_the_face": {"C–W": {"for_each_molecule": 6.8, "mean_Å": 2.32}, "S–W": {"for_each_molecule": 3.0, "mean_Å": 2.5}}, "heights_Å": [2.9, 2.9, 3.0, 3.0], "spacing_Å": 5.4, "hidden_share": 0.85, "widest_opening_Å": 2.5, "charge_e": -1.85, "dipole_e_Å": 1.23, "work_function_eV": 3.56}, {"molecules": 5, "per_nm2": 3.4, "is": "one more than the full layer", "bonds_to_the_face": {"C–W": {"for_each_molecule": 5.4, "mean_Å": 2.33}, "S–W": {"for_each_molecule": 3.0, "mean_Å": 2.51}}, "heights_Å": [2.8, 2.9, 3.0, 4.7, 5.0], "spacing_Å": 4.8, "hidden_share": 0.92, "widest_opening_Å": 1.6, "charge_e": -1.64, "dipole_e_Å": 1.21, "work_function_eV": 3.57}]}, "full_layer": {"criterion": "By our own criterion the layer is full once further molecules would each gain over 2.0 eV less than the first, on average. That is, roughly and within bounds of our own, how much more weakly a molecule could bind and still be taken up and stay at 200 °C.", "molecules": 4, "per_nm2": 2.7, "count_by_each_method_among_the_listed_coverages": {"r²SCAN+rVV10": 4, "rev-vdW-DF2": 4, "optB88-vdW": 4, "RPBE": 4}}, "values": [{"quantity": "the energy of adding the first molecule", "eV": {"r²SCAN+rVV10": -4.52, "rev-vdW-DF2": -4.1, "optB88-vdW": -3.91, "RPBE": -2.6}, "agreement": "The slab's 3 methods with dispersion agree on the sign, and span 0.61 eV, or 13% of r²SCAN+rVV10's value. RPBE, without dispersion, has the same sign as r²SCAN+rVV10."}, {"quantity": "the mean energy of adding a molecule, up to the full layer", "eV": {"r²SCAN+rVV10": -4.3, "rev-vdW-DF2": -3.84, "optB88-vdW": -3.6, "RPBE": -2.14}, "agreement": "The slab's 3 methods with dispersion agree on the sign, and span 0.70 eV, or 16% of r²SCAN+rVV10's value. RPBE, without dispersion, has the same sign as r²SCAN+rVV10."}], "notes": ["On a 3×3 mesh of k-points, r²SCAN+rVV10 moves the first molecule's energy by -0.11 eV (2%).", "On a 3×3 mesh of k-points, r²SCAN+rVV10 moves the full layer's mean energy by -0.01 eV (0%)."], "structure": {"about": "The full layer as r²SCAN+rVV10 relaxed it, in Å, without the hydrogens on carbon. The vacuum lies along +z.", "cell_in_the_plane": [[12.94, 0.0], [-5.99, 11.47]], "molecules": ["C -2.14 12.06 15.07; C -3.54 12.06 14.95; C -4.32 11.12 14.18; S -1.73 9.36 14.52; C -1.14 11.03 14.89", "C 9.11 -3.55 14.66; C 10.55 -3.47 14.87; C 11.36 -2.46 14.24; S 8.83 -0.77 14.54; C 8.14 -2.44 14.78", "C -1.75 3.04 14.60; C -0.30 3.05 14.83; C 0.48 4.11 14.26; S -1.96 5.86 14.53; C -2.62 4.21 14.83", "C 6.28 4.80 14.65; C 4.86 4.65 14.89; C 4.15 3.57 14.27; S 6.67 1.99 14.55; C 7.25 3.69 14.74"], "atoms_of_the_face_that_they_are_bonded_to": "W 2.31 3.84 12.63; W 2.13 6.57 12.61; W -0.58 8.23 12.64; W -0.80 10.93 12.73; W 4.96 2.20 12.81; W 4.83 4.97 12.70; W 4.60 7.60 12.69; W 1.90 9.30 12.68; W 7.75 0.57 12.69; W 7.59 3.30 12.66; W 7.31 6.04 12.61; W 4.53 10.41 12.79; W 10.29 1.64 12.63; W 10.03 4.33 12.73; W -3.12 7.05 12.65; W 7.09 8.68 12.62; W 0.04 0.02 12.63; W -0.16 2.69 12.66; W -0.31 5.51 12.78; W -3.37 9.77 12.75; W 2.51 1.08 12.69"}, "run_times": ["search for a layer's packing with the learned potential PET-MAD and D3(BJ), 6 runs (93 to 138 atoms): 202 to 706 s each on 32 vCPUs (AMD EPYC, Intel Xeon).", "r²SCAN+rVV10 relaxation, with the learned potential PET-MAD choosing the steps, 4 runs (84 to 111 atoms): 91 to 255 s each on 16 vCPUs (AMD EPYC, Intel Xeon).", "r²SCAN+rVV10 single point, with a search for lower electronic states, 10 runs (84 to 129 atoms): 603 to 2,271 s each on 16 vCPUs (AMD EPYC, Intel Xeon).", "anneals by molecular dynamics, and relaxations with a learned potential, and not DFT, 5 runs (93 to 129 atoms): 33 to 71 s each on one shared H100.", "r²SCAN+rVV10 start of a relaxation, with the learned potential PET-MAD choosing the steps, 23 runs (93 to 129 atoms): 202 to 1,521 s each on 16 vCPUs (AMD EPYC, Intel Xeon).", "r²SCAN+rVV10 relaxation of a molecule in the DFT code, with the learned potential PET-MAD choosing the steps (9 atoms): 26 s on 8 vCPUs (AMD EPYC).", "r²SCAN+rVV10 single point of a molecule in the DFT code, with a search for lower electronic states (9 atoms): 45 s on 8 vCPUs (AMD EPYC).", "search for a layer's weakest molecule with the learned potential PET-MAD and D3(BJ) (120 atoms): 36 s on 16 vCPUs (Intel Xeon).", "rev-vdW-DF2 single point, with a search for lower electronic states, 7 runs (84 to 129 atoms): 336 to 930 s each on 16 vCPUs (AMD EPYC, Intel Xeon).", "optB88-vdW single point, with a search for lower electronic states, 7 runs (84 to 129 atoms): 318 to 1,243 s each on 16 vCPUs (AMD EPYC, Intel Xeon).", "RPBE single point, with a search for lower electronic states, 7 runs (84 to 129 atoms): 327 to 433 s each on 16 vCPUs (AMD EPYC).", "rev-vdW-DF2 single point of a molecule in the DFT code, with a search for lower electronic states (9 atoms): 33 s on 8 vCPUs (AMD EPYC).", "optB88-vdW single point of a molecule in the DFT code, with a search for lower electronic states (9 atoms): 29 s on 8 vCPUs (AMD EPYC).", "RPBE single point of a molecule in the DFT code, with a search for lower electronic states (9 atoms): 15 s on 8 vCPUs (AMD EPYC).", "r²SCAN+rVV10 single point, with a search for lower electronic states (120 atoms): 484 s on 32 vCPUs (AMD EPYC)."]}